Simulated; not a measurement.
{"formula": "ZnMn2F6", "space_group": "P4_2/mnm", "property": "lattice thermal conductivity", "of": {"temperature_K": 300}, "method": {"name": "the phonons' Boltzmann equation with three-phonon, four-phonon and isotope scattering but none by spins, and wave-like tunnelling between branches, on forces from r²SCAN+U", "program": "The DFT code, phono3py 4.13 and FourPhonon 1.3, with our own scripts for the force constants", "known_error": "In our test of r²SCAN near 300 K on 44 crystals that are bonded in three dimensions, it lay typically 13% above single crystals' measured values and 50% above polycrystals', and one in ten was off by a factor of 2. None of those was a metal or a magnet, or held hydrogen."}, "notes": ["The crystal is taken as perfectly ordered, and any mixing of its elements on one kind of site, as in a solid solution, would usually lower the conductivity, and greatly if their masses differ widely.", "The conductivity is a mean over directions, for the perfect lattice as it is at 0 K, whether or not that survives to this temperature.", "The force constants were fitted to the forces in 66 randomly displaced supercells, with Born charges found by perturbation theory with PBEsol+U, on the crystal as relaxed in that, with a U of 3.9 eV on Mn.", "The forces are those of the antiferromagnetic state that was calculated, at 0 K. Heat that the spins carry is left out, and so is their scattering of phonons. That scattering would lower the lattice's part, above all where the spins are disordered. In our test at 300 K, MnF₂, MnO and MnTe, and NiO and Fe₂O₃ with a U, came out at 0.7 to 1.4 times their measured conductivities, but Cr₂O₃ at 3.4 times.", "The strongest bonds set the cubic forces' share, which says little of a loosely held atom.", "The carriers' medians are weighted by the heat that each mode carries, and that of the free path needn't be the product of the other two. These medians follow whichever modes still carry the heat, so more scattering can raise them.", "Branches are counted from the lowest at each wavevector.", "The phonons' mesh has 405 wavevectors, and a listed mode's share of the heat is that of all its equivalent wavevectors together. The modes nearest Γ also stand for the longer waves that the mesh misses, so their shares, and those of the lowest frequencies, depend on the mesh.", "Tunnelling between branches is in the conductivity, and is left out of the shares of the heat and of the medians.", "An element's sites are numbered in the order in which the structure lists them.", "The heat capacity and the diffusivity too are the vibrations' alone.", "Wavevectors q are in the reciprocal axes of the conventional cell.", "The remaining notes are on the crystal's structure and ground state.", "In our tests on five chlorides and bromides, the gap in r²SCAN with a U was up to 1.5 eV too narrow. We have tested no fluoride, whose gap may be several eV too narrow.", "r²SCAN+U can choose the wrong magnetic order, or give one to a crystal that really has none."], "structure": {"cell": {"a": 4.827, "c": 9.751}, "sites": [["Zn", "2a", 0, 0, 0], ["Mn", "4e", 0, 0, 0.3337], ["F", "4f", 0.2968, 0.2968, 0], ["F", "8j", 0.3077, 0.3077, 0.3392]], "relaxed_in": "r²SCAN+U (U = 1.7 eV on Mn)", "starting_structure": "a calculated one from the Alexandria database"}, "values": {"conductivity_W_per_m_K": 5.9, "conductivity_by_axis_W_per_m_K": {"a": 5.4, "b": 5.4, "c": 6.9}, "isotopically_pure_conductivity_W_per_m_K": 5.9, "conductivity_in_100_nm_grains_W_per_m_K": 4.8, "conductivity_by_axis_within_one_100_nm_grain_W_per_m_K": {"a": 4.4, "b": 4.4, "c": 5.5}, "frequency_below_which_heat_is_carried_in_100_nm_grains_cm-1": {"50%": 87, "90%": 207}, "percent_of_heat_by_the_lowest_three_branches_in_100_nm_grains": 43, "lattice_thermal_diffusivity_mm2_per_s": 2.0, "isochoric_heat_capacity_MJ_per_m3_K": 2.88, "heat_carriers": {"median_free_path_nm": 13, "median_speed_km_per_s": 2.6, "median_lifetime_ps": 4.3, "percent_of_heat_capacity_that_carries_half_the_heat": 2.2}, "frequency_below_which_heat_is_carried_cm-1": {"50%": 75, "90%": 191}, "percent_of_heat_by_frequency_cm-1": {"0 to 25": 6, "25 to 50": 26, "50 to 75": 18, "75 to 100": 17, "100 to 125": 10, "125 to 150": 5, "150 to 175": 5, "175 to 200": 5, "200 to 225": 2, "225 to 250": 2, "over 250": 5}, "percent_of_heat_by_branch": {"1": 26, "2": 16, "3": 9, "4": 5, "5": 3, "6": 3, "7 to 54": 37}, "modes_that_carry_the_most_heat": [{"branch": 1, "at": "q = (1/9, 0, 1/5)", "equivalent_wavevectors": 8, "frequency_cm-1": 27, "speed_km_per_s": 2.6, "lifetime_ps": 49, "percent_of_heat": 3.7}, {"branch": 3, "at": "q = (0, 0, 1/5)", "equivalent_wavevectors": 2, "frequency_cm-1": 44, "speed_km_per_s": 6.4, "lifetime_ps": 22, "percent_of_heat": 2.6}, {"branch": 1, "at": "q = (1/9, 0, 0)", "equivalent_wavevectors": 4, "frequency_cm-1": 21, "speed_km_per_s": 2.7, "lifetime_ps": 53, "percent_of_heat": 2.6}, {"branch": 3, "at": "q = (1/9, 0, 0)", "equivalent_wavevectors": 4, "frequency_cm-1": 40, "speed_km_per_s": 5.0, "lifetime_ps": 12, "percent_of_heat": 2.1}, {"branch": 2, "at": "q = (1/9, 0, 1/5)", "equivalent_wavevectors": 8, "frequency_cm-1": 37, "speed_km_per_s": 3.6, "lifetime_ps": 14, "percent_of_heat": 2.1}, {"branch": 1, "at": "q = (2/9, 1/9, 0)", "equivalent_wavevectors": 8, "frequency_cm-1": 43, "speed_km_per_s": 4.9, "lifetime_ps": 9.9, "percent_of_heat": 2.0}, {"branch": 2, "at": "q = (1/9, 0, 0)", "equivalent_wavevectors": 4, "frequency_cm-1": 32, "speed_km_per_s": 4.1, "lifetime_ps": 18, "percent_of_heat": 2.0}, {"branch": 2, "at": "q = (1/9, 1/9, 1/5)", "equivalent_wavevectors": 8, "frequency_cm-1": 41, "speed_km_per_s": 3.3, "lifetime_ps": 18, "percent_of_heat": 1.9}], "heat_capacity_weighted_anharmonic_linewidth_percent_of_frequency": 3.5, "cubic_forces_at_classical_thermal_displacements_percent_of_harmonic": 23, "four_phonon_percent_of_heat_carrying_phonons_scattering": 14, "tunnelling_percent_of_conductivity": 13}, "ground_state": {"method": "r²SCAN+U", "program": "dft", "energy_above_hull_meV_per_atom": 3, "magnetic_order": "antiferromagnetic"}, "notes_on_the_results": {"notes": ["The conductivity would be 15% higher without four-phonon scattering, and unchanged in the relaxation-time approximation.", "Our own correction for the longest sound waves, which phono3py's mesh samples poorly, gives 9% of the conductivity.", "The grains' walls are taken to scatter every phonon. The conductivity in grains includes 0.77 W/(m K) of tunnelling, which was calculated again with the walls' scattering added to the modes' widths. The values by axis within one grain include tunnelling.", "Tunnelling isn't calculated again for the mean values without four-phonon scattering and with one isotope of each element, but is held at 0.76 W/(m K).", "By the fitted force constants, the lowest optical mode at Γ is 50 cm⁻¹, moving the atoms mostly perpendicular to c, with 100% of its kinetic energy on F (66% on F2 and 34% on F1); and the lowest mode of the waves that double the cell, at Z, is 44 cm⁻¹, moving the atoms mostly perpendicular to c, with 42% of its kinetic energy on Mn, 36% on F (24% on F2 and 12% on F1) and 23% on Zn. A mode can be low because its atoms are heavy, so these shares needn't show which atom is held most loosely.", "A separate calculation of its harmonic spectrum, by frozen waves, found no imaginary mode at its own wavevectors."]}, "run_times": {"this_property": ["Drawing of randomly displaced supercells: 2 s on 4 vCPUs (Intel Xeon).", "r²SCAN+U single point, 70 runs (spin-polarised): from 9 s (72 atoms, 4 k-points) to 48 s (90 atoms, 2×2×2 k-mesh) on 16 vCPUs (AMD EPYC), summing to 27 min.", "PBEsol+U single point, 2 runs (18 atoms, spin-polarised): 14 s (75 k-points) and 35 s (192 k-points) on 4 vCPUs (AMD EPYC).", "PBEsol+U relaxation (18 atoms, 75 k-points, spin-polarised, 5 steps): 11 s on 16 vCPUs (AMD EPYC).", "PBEsol+U single point with band energies (18 atoms, 192 k-points, bands at 46 k-points, spin-polarised): 16 s on 16 vCPUs (AMD EPYC).", "PBEsol+U single point with band energies (18 atoms, 192 k-points, bands at 13 k-points, spin-polarised): 34 s on 4 vCPUs (AMD EPYC).", "PBEsol+U DFPT permittivity and Born charges with their ground state (18 atoms, 75 k-points, further k-points of its own for the field's response, spin-polarised): 31 s on 16 vCPUs (AMD EPYC).", "phono3py and FourPhonon, phonon Boltzmann transport with three-phonon scattering and randomly sampled four-phonon processes, after a fit of force constants to given forces (18 atoms, 405 three-phonon q-points): 2.7 min on 16 vCPUs (AMD EPYC).", "Together these used 8.1 vCPU-hours."]}}